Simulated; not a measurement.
{"formula": "Ba2ScWO6", "space_group": "R-3m", "property": "magnetic ordering temperature, exchange couplings and magnons", "method": {"name": "r²SCAN+U (U = 3 eV on W) fit to collinear orders' energies, with a classical Monte Carlo", "program": "The DFT code and UppASD 6.0.2", "known_error": "On oxides and fluorides with a U it was mostly too low, and came within a quarter of the measured ordering temperature for 7 of 9 in our first test but only 1 of 11 in a second, where it gave 0.1 to 2 times the measured one, and it was far too high for a ferromagnetic iodide."}, "notes": ["These values belong to the calculated collinear order, which may well not be the real one, and another order would have others.", "The couplings are from the energies of collinear orders, with the relaxed crystal held. 14 runs were made, in cells of up to 40 atoms. The k-meshes have 36 to 75 points.", "The Curie–Weiss temperature is much rougher than an ordering temperature, and can have the wrong sign where couplings compete.", "A coupling's neighbours are the number of such pairs that an atom of its first site has, on average.", "With the same couplings, quantum spins S would have mean-field and Curie–Weiss temperatures (S + 1)/S times as large as these classical ones.", "With a U the couplings and magnons may still be too strong. Classical spins order too low, which can hide that in the temperature.", "The values leave out spin–orbit coupling.", "The remaining notes are on the crystal's structure and ground state.", "The gap in r²SCAN+U may be too narrow, but a U on Mo or W can also open a gap in a crystal that is really a metal.", "The magnetic orders were compared without spin–orbit coupling, which is strong on W, and can change which is lowest.", "r²SCAN+U can choose the wrong magnetic order, or give one to a crystal that really has none.", "A U can give moments to a compound with one d electron that really has none, as it does the metal SrVO₃, and VO₂, whose ions really pair.", "With a U, an order of the d orbitals can distort a crystal far more than it really does."], "caution": "Some of these results are doubtful; see the notes after them.", "structure": {"cell": {"a": 5.835, "c": 14.033}, "sites": [["Ba", "6c", 0, 0, 0.2511], ["Sc", "3a", 0, 0, 0], ["W", "3b", 0, 0, 0.5], ["O", "18h", 0.1625, 0.8375, 0.5793]], "relaxed_in": "r²SCAN+U (U = 3 eV on W)", "starting_structure": "a calculated one, made by putting other elements into a structure from the Materials Project or the Crystallography Open Database and relaxing it with the learned potential PET-OMat"}, "values": {"neel_temperature_K": null, "mean_field_temperature_K": null, "curie_weiss_temperature_K": -9.1, "model_keeps_the_order": null, "magnon_bandwidth_meV": null, "mean_spins_with_what_they_induce_μB": {"W": 1.0}, "chief_couplings": [{"pair": "W–W", "distance_Å": 5.76, "neighbours": 6, "spins": "33% opposed", "J_meV": 0.46}, {"pair": "W–W", "distance_Å": 5.84, "neighbours": 6, "spins": "67% opposed", "J_meV": -0.24}, {"pair": "W–W", "distance_Å": 8.2, "neighbours": 2, "spins": "opposed", "J_meV": -1.84}]}, "ground_state": {"method": "r²SCAN+U", "program": "dft", "energy_above_hull_meV_per_atom": 14, "magnetic_order": "antiferromagnetic"}, "notes_on_the_results": {"notes": ["They are fitted to E = −Σ J e·e over pairs of unit vectors, so a positive J favours parallel spins. There are 5 couplings, out to 8.2 Å, which take in those of longer bonds. The fit misses the energies by 0.12 meV per spin, where those energies span 4.7 meV per spin. So large a misfit could hide weak couplings that matter, so the results are rough.", "All of one atom's couplings add up to: W +5.29 meV. In such a sum each counts as positive where it favours this order. In the model, parallel spins lie 3.8 meV per spin above this order, with the structure held.", "Cooled in UppASD, the model ends in a spiral or canted state, 0.03 meV per spin below this order. That gain is 1.2% of the cooled state's energy. In that state the W–W pairs at 5.76 Å that are opposed in this order have a mean cosine of −0.38, and the W–W pairs at 5.76 Å that are parallel in this order have a mean cosine of +0.84. The gain is under twice what the fit misses its own energies by, so it doesn't show which state is really lower.", "In a classical Monte Carlo (UppASD) the cooled state orders at 9.5 K, against 21 K in mean field. Since that state isn't the collinear order that was calculated, neither of its temperatures is given as a value.", "The remaining notes are on the crystal's structure and ground state.", "The crystal's relaxation began in space group I4/mmm with 10 atoms in the primitive cell, and didn't keep that symmetry.", "The lowest calculated mixture of competing phases rests on the fitted energy of W, with which that metal's compounds are usually off by 0.1 eV for each of its atoms, and seldom by over 0.3. Alloys and other metal-rich compounds of W are left out in r²SCAN+U, and one of them might lower the mixture."]}, "run_times": {"this_property": ["r²SCAN+U single point, 14 runs (spin-polarised): from 19 s (20 atoms, 75 k-points) to 47 s (40 atoms, 36 k-points) on 16 vCPUs (AMD EPYC), summing to 7.9 min.", "UppASD, classical Heisenberg Monte Carlo temperature scan with the model's ground state (2 spins and 14 couplings per cell, supercells of some thousands of spins): 26 s on 16 vCPUs (AMD EPYC).", "Together these used 2.2 vCPU-hours."]}}